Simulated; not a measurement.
{"material": "amorphous Ta₀.₇Y₀.₃O₂.₂ on 4H-SiC", "family": "amorphous insulators on GaN and silicon carbide", "design": {"channel": "4H-SiC", "host": "Ta", "guest": "Y", "share": 0.3, "nitrogen": 0}, "what": "one periodic stack of amorphous Ta₀.₇Y₀.₃O₂.₂ and 4H-SiC(0001), with two interfaces", "formula": "Ta21Y9C120H24O78Si120", "method": "Quenched from the melt with the learned potential PET-MAD, and partly relaxed in r²SCAN with the channel's inner planes held. The barriers use this stack's line-up, HSE06 edges for the channel, and dielectric-dependent PBE0 edges for the vibrating glass. The channel is two mirrored halves, whose backs are capped with hydrogen and face each other across a gap.", "check_against_measurements": {"summary": "Barriers for holes were compared with 18 photoemission values from three groups, mostly of simple oxides on GaN. A change of insulator within one group's values was 0.63 eV off, against 1.03 eV for predicting no change, but among the metal oxides alone it was hardly better than predicting no change. Barriers for electrons failed the same check (1.6 eV off, no better than no change), and oxynitrides, the interface's own dipole and the other properties are unchecked.", "properties": {"barrier for holes": {"bar": "missed, with an error in a change of 0.63 eV, where 0.5 was allowed and predicting no change gives 1.03", "least_change_taken_as_resolved": "0.65 eV"}}, "failed": {"barrier for electrons": "an error in a change of 1.63 eV, against a bar of 0.50 and 1.60 for predicting no change"}}, "known_limit": "Against 12 measured cases on GaN and SiC, ten of this method's conduction edges were within about 0.8 eV, as often high as low. MgO's was about 3 eV too low, and that of an oxide of Al and Ti 1.5 eV too high. So a change in the barrier for electrons between insulators was no better than predicting none.", "caveats": ["By our own rule, a cell is partly crystallised if its cations' strongest Bragg peak is over half a perfect crystal's. Glassy ones have 0.15 to 0.4 of it, and some lie between.", "The hybrid's gaps of these glasses can miss those of real films by about 2 eV either way. Silica's is 9.9 eV against a measured 8.9 (Afanas'ev and Stesmans, 2000), and MgO's barriers on GaN are 2.3 eV for holes and 0.1 for electrons, against a measured 1.2 and 2.8 (Supardan and colleagues, 2019)."], "quench_ps": 13.8, "partly_crystallised": false, "strongest_bragg_peak_of_the_cations": 0.228, "barriers_ev": {"electrons": 0.142, "holes": 2.578}, "r2scan_gap_at_one_k_point_ev": 1.5, "largest_force_left_ev_angstrom": 0.447, "structure_from_learned_potential": {"lattice_angstrom": [[9.228, 5.328, 0.0], [-9.228, 5.328, 0.0], [0.0, 0.0, 46.462]], "sites_fractional": [["Si", 0.0004, 0.5015, 0.5912], ["Si", 0.1657, 0.8367, 0.5908], ["Si", 0.9958, 0.9973, 0.5893], ["Si", 0.1654, 0.3357, 0.5881], ["Si", 0.3368, 0.6747, 0.5903], ["Si", 0.3307, 0.1677, 0.5909], ["Si", 0.4962, 0.5004, 0.5892], ["Si", 0.6655, 0.835, 0.5878], ["Si", 0.499, 0.0062, 0.5902], ["Si", 0.6651, 0.3372, 0.5909], ["Si", 0.828, 0.6637, 0.5895], ["Si", 0.8321, 0.1682, 0.5908], ["C", 0.1675, 0.6702, 0.5772], ["C", 0.3314, 0.0023, 0.5765], ["C", 0.1641, 0.1662, 0.5766], ["C", 0.333, 0.5047, 0.5761], ["C", 0.5005, 0.8398, 0.5759], ["C", 0.4975, 0.3341, 0.5767], ["C", 0.6636, 0.6659, 0.5756], ["C", 0.8327, 0.0019, 0.576], ["C", 0.6659, 0.1707, 0.577], ["C", 0.8325, 0.4999, 0.5766], ["C", 0.997, 0.831, 0.5766], ["C", 0.9983, 0.3344, 0.5764], ["Si", 0.1668, 0.6674, 0.5363], ["Si", 0.333, 0.0003, 0.536], ["Si", 0.1663, 0.1663, 0.5358], ["Si", 0.3334, 0.5012, 0.5356], ["Si", 0.4997, 0.8347, 0.5355], ["Si", 0.4996, 0.3331, 0.5359], ["Si", 0.6661, 0.6661, 0.5353], ["Si", 0.8334, 0.0007, 0.5356], ["Si", 0.6665, 0.1676, 0.5361], ["Si", 0.8332, 0.4997, 0.536], ["Si", 0.9995, 0.8325, 0.5358], ["Si", 0.9993, 0.3335, 0.5359], ["C", 0.1667, 0.5, 0.5222], ["C", 0.3333, 0.8333, 0.5222], ["C", 0.1667, 1.0, 0.5222], ["C", 0.3333, 0.3333, 0.5222], ["C", 0.5, 0.6667, 0.5222], ["C", 0.5, 0.1667, 0.5222], ["C", 0.6667, 0.5, 0.5222], ["C", 0.8333, 0.8333, 0.5222], ["C", 0.6667, 1.0, 0.5222], ["C", 0.8333, 0.3333, 0.5222], ["C", 0.0, 0.6667, 0.5222], ["C", 0.0, 0.1667, 0.5222], ["Si", 0.1667, 0.5, 0.4814], ["Si", 0.3333, 0.8333, 0.4814], ["Si", 0.1667, 1.0, 0.4814], ["Si", 0.3333, 0.3333, 0.4814], ["Si", 0.5, 0.6667, 0.4814], ["Si", 0.5, 0.1667, 0.4814], ["Si", 0.6667, 0.5, 0.4814], ["Si", 0.8333, 0.8333, 0.4814], ["Si", 0.6667, 1.0, 0.4814], ["Si", 0.8333, 0.3333, 0.4814], ["Si", 0.0, 0.6667, 0.4814], ["Si", 0.0, 0.1667, 0.4814], ["C", 0.1667, 0.6667, 0.4679], ["C", 0.3333, 0.0, 0.4679], ["C", 0.1667, 0.1667, 0.4679], ["C", 0.3333, 0.5, 0.4679], ["C", 0.5, 0.8333, 0.4679], ["C", 0.5, 0.3333, 0.4679], ["C", 0.6667, 0.6667, 0.4679], ["C", 0.8333, 0.0, 0.4679], ["C", 0.6667, 0.1667, 0.4679], ["C", 0.8333, 0.5, 0.4679], ["C", 0.0, 0.8333, 0.4679], ["C", 0.0, 0.3333, 0.4679], ["Si", 0.1667, 0.6667, 0.4272], ["Si", 0.3333, 0.0, 0.4272], ["Si", 0.1667, 0.1667, 0.4272], ["Si", 0.3333, 0.5, 0.4272], ["Si", 0.5, 0.8333, 0.4272], ["Si", 0.5, 0.3333, 0.4272], ["Si", 0.6667, 0.6667, 0.4272], ["Si", 0.8333, 0.0, 0.4272], ["Si", 0.6667, 0.1667, 0.4272], ["Si", 0.8333, 0.5, 0.4272], ["Si", 0.0, 0.8333, 0.4272], ["Si", 0.0, 0.3333, 0.4272], ["C", 1.0, 0.5, 0.4138], ["C", 0.1667, 0.8333, 0.4138], ["C", 0.0, 0.0, 0.4138], ["C", 0.1667, 0.3333, 0.4138], ["C", 0.3333, 0.6667, 0.4138], ["C", 0.3333, 0.1667, 0.4138], ["C", 0.5, 0.5, 0.4138], ["C", 0.6667, 0.8333, 0.4138], ["C", 0.5, 1.0, 0.4138], ["C", 0.6667, 0.3333, 0.4138], ["C", 0.8333, 0.6667, 0.4138], ["C", 0.8333, 0.1667, 0.4138], ["Si", 1.0, 0.5, 0.3731], ["Si", 0.1667, 0.8333, 0.3731], ["Si", 0.0, 0.0, 0.3731], ["Si", 0.1667, 0.3333, 0.3731], ["Si", 0.3333, 0.6667, 0.3731], ["Si", 0.3333, 0.1667, 0.3731], ["Si", 0.5, 0.5, 0.3731], ["Si", 0.6667, 0.8333, 0.3731], ["Si", 0.5, 1.0, 0.3731], ["Si", 0.6667, 0.3333, 0.3731], ["Si", 0.8333, 0.6667, 0.3731], ["Si", 0.8333, 0.1667, 0.3731], ["C", 0.1667, 0.6667, 0.3595], ["C", 0.3333, 0.0, 0.3595], ["C", 0.1667, 0.1667, 0.3595], ["C", 0.3333, 0.5, 0.3595], ["C", 0.5, 0.8333, 0.3595], ["C", 0.5, 0.3333, 0.3595], ["C", 0.6667, 0.6667, 0.3595], ["C", 0.8333, 0.0, 0.3595], ["C", 0.6667, 0.1667, 0.3595], ["C", 0.8333, 0.5, 0.3595], ["C", 0.0, 0.8333, 0.3595], ["C", 0.0, 0.3333, 0.3595], ["H", 0.1667, 0.6667, 0.3364], ["H", 0.3333, 0.0, 0.3364], ["H", 0.1667, 0.1667, 0.3364], ["H", 0.3333, 0.5, 0.3364], ["H", 0.5, 0.8333, 0.3364], ["H", 0.5, 0.3333, 0.3364], ["H", 0.6667, 0.6667, 0.3364], ["H", 0.8333, 0.0, 0.3364], ["H", 0.6667, 0.1667, 0.3364], ["H", 0.8333, 0.5, 0.3364], ["H", 0.0, 0.8333, 0.3364], ["H", 0.0, 0.3333, 0.3364], ["Si", 0.0027, 0.5045, 0.9997], ["Si", 0.1672, 0.8356, 0.0004], ["Si", 0.0025, 0.0017, 0.9995], ["Si", 0.1636, 0.3318, 0.9986], ["Si", 0.3333, 0.6696, 0.9994], ["Si", 0.3346, 0.1695, 0.0013], ["Si", 0.4979, 0.5008, 0.9972], ["Si", 0.6703, 0.8381, 0.9977], ["Si", 0.5014, 0.0055, 0.9999], ["Si", 0.6674, 0.3369, 0.0012], ["Si", 0.8345, 0.6676, 0.999], ["Si", 0.831, 0.1712, 0.0006], ["C", 0.168, 0.6698, 0.0138], ["C", 0.3338, 0.0017, 0.0137], ["C", 0.1679, 0.169, 0.0138], ["C", 0.3323, 0.5009, 0.012], ["C", 0.5019, 0.8369, 0.012], ["C", 0.5004, 0.3377, 0.0132], ["C", 0.6653, 0.6678, 0.0119], ["C", 0.8345, 0.0039, 0.0128], ["C", 0.6656, 0.1691, 0.0144], ["C", 0.8354, 0.5021, 0.0134], ["C", 0.0005, 0.834, 0.0133], ["C", 0.9999, 0.336, 0.0129], ["Si", 0.1668, 0.6671, 0.0542], ["Si", 0.3333, 0.0, 0.0543], ["Si", 0.1667, 0.1672, 0.0541], ["Si", 0.3335, 0.5001, 0.0533], ["Si", 0.5006, 0.8339, 0.0535], ["Si", 0.5001, 0.3348, 0.0541], ["Si", 0.666, 0.6667, 0.0532], ["Si", 0.8333, 0.0003, 0.0537], ["Si", 0.6664, 0.1668, 0.0546], ["Si", 0.8339, 0.5006, 0.0541], ["Si", 0.9999, 0.8333, 0.0539], ["Si", 0.0002, 0.3338, 0.0539], ["C", 0.1667, 0.5, 0.0676], ["C", 0.3333, 0.8333, 0.0676], ["C", 0.1667, 1.0, 0.0676], ["C", 0.3333, 0.3333, 0.0676], ["C", 0.5, 0.6667, 0.0676], ["C", 0.5, 0.1667, 0.0676], ["C", 0.6667, 0.5, 0.0676], ["C", 0.8333, 0.8333, 0.0676], ["C", 0.6667, 1.0, 0.0676], ["C", 0.8333, 0.3333, 0.0676], ["C", 0.0, 0.6667, 0.0676], ["C", 0.0, 0.1667, 0.0676], ["Si", 0.1667, 0.5, 0.1084], ["Si", 0.3333, 0.8333, 0.1084], ["Si", 0.1667, 1.0, 0.1084], ["Si", 0.3333, 0.3333, 0.1084], ["Si", 0.5, 0.6667, 0.1084], ["Si", 0.5, 0.1667, 0.1084], ["Si", 0.6667, 0.5, 0.1084], ["Si", 0.8333, 0.8333, 0.1084], ["Si", 0.6667, 1.0, 0.1084], ["Si", 0.8333, 0.3333, 0.1084], ["Si", 0.0, 0.6667, 0.1084], ["Si", 0.0, 0.1667, 0.1084], ["C", 0.1667, 0.6667, 0.122], ["C", 0.3333, 0.0, 0.122], ["C", 0.1667, 0.1667, 0.122], ["C", 0.3333, 0.5, 0.122], ["C", 0.5, 0.8333, 0.122], ["C", 0.5, 0.3333, 0.122], ["C", 0.6667, 0.6667, 0.122], ["C", 0.8333, 0.0, 0.122], ["C", 0.6667, 0.1667, 0.122], ["C", 0.8333, 0.5, 0.122], ["C", 0.0, 0.8333, 0.122], ["C", 0.0, 0.3333, 0.122], ["Si", 0.1667, 0.6667, 0.1626], ["Si", 0.3333, 0.0, 0.1626], ["Si", 0.1667, 0.1667, 0.1626], ["Si", 0.3333, 0.5, 0.1626], ["Si", 0.5, 0.8333, 0.1626], ["Si", 0.5, 0.3333, 0.1626], ["Si", 0.6667, 0.6667, 0.1626], ["Si", 0.8333, 0.0, 0.1626], ["Si", 0.6667, 0.1667, 0.1626], ["Si", 0.8333, 0.5, 0.1626], ["Si", 0.0, 0.8333, 0.1626], ["Si", 0.0, 0.3333, 0.1626], ["C", 1.0, 0.5, 0.176], ["C", 0.1667, 0.8333, 0.176], ["C", 0.0, 0.0, 0.176], ["C", 0.1667, 0.3333, 0.176], ["C", 0.3333, 0.6667, 0.176], ["C", 0.3333, 0.1667, 0.176], ["C", 0.5, 0.5, 0.176], ["C", 0.6667, 0.8333, 0.176], ["C", 0.5, 1.0, 0.176], ["C", 0.6667, 0.3333, 0.176], ["C", 0.8333, 0.6667, 0.176], ["C", 0.8333, 0.1667, 0.176], ["Si", 1.0, 0.5, 0.2168], ["Si", 0.1667, 0.8333, 0.2168], ["Si", 0.0, 0.0, 0.2168], ["Si", 0.1667, 0.3333, 0.2168], ["Si", 0.3333, 0.6667, 0.2168], ["Si", 0.3333, 0.1667, 0.2168], ["Si", 0.5, 0.5, 0.2168], ["Si", 0.6667, 0.8333, 0.2168], ["Si", 0.5, 1.0, 0.2168], ["Si", 0.6667, 0.3333, 0.2168], ["Si", 0.8333, 0.6667, 0.2168], ["Si", 0.8333, 0.1667, 0.2168], ["C", 0.1667, 0.6667, 0.2303], ["C", 0.3333, 0.0, 0.2303], ["C", 0.1667, 0.1667, 0.2303], ["C", 0.3333, 0.5, 0.2303], ["C", 0.5, 0.8333, 0.2303], ["C", 0.5, 0.3333, 0.2303], ["C", 0.6667, 0.6667, 0.2303], ["C", 0.8333, 0.0, 0.2303], ["C", 0.6667, 0.1667, 0.2303], ["C", 0.8333, 0.5, 0.2303], ["C", 0.0, 0.8333, 0.2303], ["C", 0.0, 0.3333, 0.2303], ["H", 0.1667, 0.6667, 0.2534], ["H", 0.3333, 0.0, 0.2534], ["H", 0.1667, 0.1667, 0.2534], ["H", 0.3333, 0.5, 0.2534], ["H", 0.5, 0.8333, 0.2534], ["H", 0.5, 0.3333, 0.2534], ["H", 0.6667, 0.6667, 0.2534], ["H", 0.8333, 0.0, 0.2534], ["H", 0.6667, 0.1667, 0.2534], ["H", 0.8333, 0.5, 0.2534], ["H", 0.0, 0.8333, 0.2534], ["H", 0.0, 0.3333, 0.2534], ["O", 0.2715, 0.2908, 0.795], ["Ta", 0.2963, 0.374, 0.6557], ["O", 0.8317, 0.8824, 0.9087], ["Y", 0.688, 0.6737, 0.9372], ["O", 0.6422, 0.6624, 0.6686], ["O", 0.3303, 0.4059, 0.8888], ["O", 0.3346, 0.1822, 0.7246], ["Ta", 0.8529, 0.8132, 0.7539], ["O", 0.4933, 0.0215, 0.626], ["O", 0.2029, 0.5482, 0.9104], ["O", 0.4353, 0.5861, 0.7926], ["O", 0.1835, 0.0204, 0.6726], ["O", 0.8451, 0.1906, 0.6978], ["O", 0.8941, 0.6795, 0.7352], ["Ta", 0.3444, 0.0123, 0.6543], ["O", 0.8501, 0.5173, 0.7944], ["O", 0.8051, 0.6478, 0.6247], ["O", 0.8336, 0.6607, 0.9644], ["Ta", 0.5145, 0.6046, 0.7538], ["O", 0.7105, 0.4303, 0.6842], ["O", 0.1529, 0.3177, 0.9638], ["O", 0.988, 0.4444, 0.8709], ["O", 0.7116, 0.071, 0.9154], ["Ta", 0.2378, 0.4295, 0.8115], ["O", 0.1022, 0.4478, 0.7902], ["O", 0.3069, 0.5656, 0.8437], ["Ta", 0.1597, 0.4019, 0.8797], ["O", 0.0229, 0.5229, 0.9644], ["O", 0.7469, 0.6091, 0.8935], ["O", 0.6802, 0.8445, 0.9626], ["O", 0.1713, 0.8512, 0.6263], ["O", 0.09, 0.3116, 0.8397], ["O", 0.5081, 0.4737, 0.7253], ["O", 0.0197, 0.6556, 0.9125], ["O", 0.3391, 0.5775, 0.7389], ["O", 0.9589, 0.011, 0.7399], ["O", 0.4767, 0.9509, 0.8515], ["O", 0.5043, 0.0284, 0.9643], ["Ta", 0.8643, 0.6852, 0.8234], ["O", 0.1008, 0.2926, 0.7367], ["O", 0.6662, 0.3284, 0.9661], ["O", 0.9085, 0.9667, 0.6852], ["O", 0.9429, 0.8132, 0.8538], ["Ta", 0.1697, 0.6532, 0.9379], ["O", 0.4438, 0.8681, 0.7951], ["O", 0.561, 0.7369, 0.8825], ["O", 0.7663, 0.3565, 0.9118], ["O", 0.4947, 0.1459, 0.6802], ["Ta", 0.2187, 0.8368, 0.7837], ["Y", 0.1931, 0.1437, 0.7601], ["O", 0.1392, 0.2533, 0.6798], ["Y", 0.1217, 0.6422, 0.6611], ["Ta", 0.9844, 0.1509, 0.7066], ["O", 0.3273, 0.1639, 0.6261], ["Ta", 0.3128, 0.0115, 0.9378], ["O", 0.6838, 0.5927, 0.7688], ["O", 0.7426, 0.9299, 0.8481], ["O", 0.3392, 0.1653, 0.9656], ["O", 0.8237, 0.1642, 0.6253], ["Y", 0.5184, 0.7425, 0.8313], ["O", 0.5901, 0.9091, 0.6723], ["O", 0.8332, 0.5207, 0.8473], ["Ta", 0.5057, 0.0405, 0.816], ["O", 0.9852, 0.9775, 0.6243], ["O", 0.6828, 0.6641, 0.8336], ["O", 0.8152, 0.1787, 0.9649], ["O", 0.0878, 0.7499, 0.8123], ["O", 0.1081, 0.5302, 0.7021], ["O", 0.1818, 0.8407, 0.9643], ["O", 0.6612, 0.3517, 0.6266], ["O", 0.4929, 0.1219, 0.9159], ["O", 0.4598, 0.367, 0.6712], ["Ta", 0.6654, 0.5074, 0.6525], ["O", 0.9654, 0.7185, 0.671], ["O", 0.1811, 0.3442, 0.6231], ["O", 0.2188, 0.0772, 0.9161], ["O", 0.6559, 0.8248, 0.6226], ["O", 0.8864, 0.8308, 0.7926], ["Y", 0.6948, 0.1461, 0.6608], ["O", 0.6927, 0.1963, 0.8129], ["Ta", 0.7671, 0.8062, 0.8721], ["Y", 0.292, 0.3084, 0.932], ["O", 0.6338, 0.3249, 0.7415], ["O", 0.3441, 0.554, 0.6691], ["O", 0.1845, 0.689, 0.7581], ["O", 0.0093, 0.0042, 0.9652], ["O", 0.359, 0.6957, 0.6253], ["Ta", 0.6702, 0.1967, 0.9384], ["O", 0.3085, 0.8477, 0.6726], ["O", 0.924, 0.4269, 0.7463], ["O", 0.3085, 0.8423, 0.9183], ["O", 0.4893, 0.4944, 0.6252], ["O", 0.4904, 0.4924, 0.9612], ["Ta", 0.7994, 0.494, 0.7553], ["O", 0.0617, 0.247, 0.9047], ["O", 0.6665, 0.7957, 0.7445], ["O", 0.3524, 0.0527, 0.799], ["Ta", 0.1311, 0.5006, 0.7391], ["Y", 0.9113, 0.3824, 0.8248], ["Ta", 0.5119, 0.3076, 0.7091], ["O", 0.0073, 0.5065, 0.6256], ["Ta", 0.8697, 0.5237, 0.8899], ["O", 0.128, 0.914, 0.7622], ["Y", 0.5156, 0.908, 0.8959], ["Ta", 0.5259, 0.7403, 0.6536], ["O", 0.32, 0.6725, 0.9642], ["Y", 0.9112, 0.0765, 0.935], ["Ta", 0.997, 0.897, 0.6601]]}, "structure_after_r2scan": {"lattice_angstrom": [[9.228, 5.328, 0.0], [-9.228, 5.328, 0.0], [0.0, 0.0, 46.462]], "sites_fractional": [["Si", 0.9986, 0.502, 0.5915], ["Si", 0.1648, 0.837, 0.5896], ["Si", 0.9982, 0.001, 0.5884], ["Si", 0.1639, 0.3353, 0.5884], ["Si", 0.3353, 0.6699, 0.5903], ["Si", 0.3309, 0.1703, 0.5908], ["Si", 0.4942, 0.4992, 0.5892], ["Si", 0.6648, 0.8348, 0.5892], ["Si", 0.4976, 0.0038, 0.5897], ["Si", 0.6691, 0.3436, 0.5912], ["Si", 0.8347, 0.6724, 0.5887], ["Si", 0.8306, 0.1673, 0.5914], ["C", 0.1673, 0.6697, 0.5777], ["C", 0.3316, 0.0037, 0.5769], ["C", 0.1655, 0.1684, 0.5762], ["C", 0.3312, 0.5028, 0.5756], ["C", 0.4995, 0.8376, 0.5764], ["C", 0.4986, 0.3346, 0.5771], ["C", 0.6639, 0.6668, 0.5766], ["C", 0.8314, 0.0013, 0.5765], ["C", 0.6652, 0.172, 0.5779], ["C", 0.8346, 0.5047, 0.5765], ["C", 0.0003, 0.8359, 0.5752], ["C", 0.9966, 0.3345, 0.577], ["Si", 0.1667, 0.6669, 0.5362], ["Si", 0.3329, 0.0008, 0.5358], ["Si", 0.1666, 0.1667, 0.5355], ["Si", 0.3329, 0.5007, 0.5354], ["Si", 0.4997, 0.834, 0.5357], ["Si", 0.4998, 0.3332, 0.536], ["Si", 0.666, 0.6663, 0.5356], ["Si", 0.8329, 0.0003, 0.5357], ["Si", 0.6665, 0.168, 0.5363], ["Si", 0.8336, 0.5004, 0.5359], ["Si", 0.0001, 0.8333, 0.5351], ["Si", 0.999, 0.3334, 0.5361], ["C", 0.1667, 0.5, 0.5222], ["C", 0.3333, 0.8333, 0.5222], ["C", 0.1667, 1.0, 0.5222], ["C", 0.3333, 0.3333, 0.5222], ["C", 0.5, 0.6667, 0.5222], ["C", 0.5, 0.1667, 0.5222], ["C", 0.6667, 0.5, 0.5222], ["C", 0.8333, 0.8333, 0.5222], ["C", 0.6667, 1.0, 0.5222], ["C", 0.8333, 0.3333, 0.5222], ["C", 0.0, 0.6667, 0.5222], ["C", 0.0, 0.1667, 0.5222], ["Si", 0.1667, 0.5, 0.4814], ["Si", 0.3333, 0.8333, 0.4814], ["Si", 0.1667, 1.0, 0.4814], ["Si", 0.3333, 0.3333, 0.4814], ["Si", 0.5, 0.6667, 0.4814], ["Si", 0.5, 0.1667, 0.4814], ["Si", 0.6667, 0.5, 0.4814], ["Si", 0.8333, 0.8333, 0.4814], ["Si", 0.6667, 1.0, 0.4814], ["Si", 0.8333, 0.3333, 0.4814], ["Si", 0.0, 0.6667, 0.4814], ["Si", 0.0, 0.1667, 0.4814], ["C", 0.1667, 0.6667, 0.4679], ["C", 0.3333, 0.0, 0.4679], ["C", 0.1667, 0.1667, 0.4679], ["C", 0.3333, 0.5, 0.4679], ["C", 0.5, 0.8333, 0.4679], ["C", 0.5, 0.3333, 0.4679], ["C", 0.6667, 0.6667, 0.4679], ["C", 0.8333, 0.0, 0.4679], ["C", 0.6667, 0.1667, 0.4679], ["C", 0.8333, 0.5, 0.4679], ["C", 0.0, 0.8333, 0.4679], ["C", 0.0, 0.3333, 0.4679], ["Si", 0.1667, 0.6667, 0.4272], ["Si", 0.3333, 0.0, 0.4272], ["Si", 0.1667, 0.1667, 0.4272], ["Si", 0.3333, 0.5, 0.4272], ["Si", 0.5, 0.8333, 0.4272], ["Si", 0.5, 0.3333, 0.4272], ["Si", 0.6667, 0.6667, 0.4272], ["Si", 0.8333, 0.0, 0.4272], ["Si", 0.6667, 0.1667, 0.4272], ["Si", 0.8333, 0.5, 0.4272], ["Si", 0.0, 0.8333, 0.4272], ["Si", 0.0, 0.3333, 0.4272], ["C", 1.0, 0.5, 0.4138], ["C", 0.1667, 0.8333, 0.4138], ["C", 0.0, 0.0, 0.4138], ["C", 0.1667, 0.3333, 0.4138], ["C", 0.3333, 0.6667, 0.4138], ["C", 0.3333, 0.1667, 0.4138], ["C", 0.5, 0.5, 0.4138], ["C", 0.6667, 0.8333, 0.4138], ["C", 0.5, 1.0, 0.4138], ["C", 0.6667, 0.3333, 0.4138], ["C", 0.8333, 0.6667, 0.4138], ["C", 0.8333, 0.1667, 0.4138], ["Si", 1.0, 0.5, 0.3731], ["Si", 0.1667, 0.8333, 0.3731], ["Si", 0.0, 0.0, 0.3731], ["Si", 0.1667, 0.3333, 0.3731], ["Si", 0.3333, 0.6667, 0.3731], ["Si", 0.3333, 0.1667, 0.3731], ["Si", 0.5, 0.5, 0.3731], ["Si", 0.6667, 0.8333, 0.3731], ["Si", 0.5, 1.0, 0.3731], ["Si", 0.6667, 0.3333, 0.3731], ["Si", 0.8333, 0.6667, 0.3731], ["Si", 0.8333, 0.1667, 0.3731], ["C", 0.1667, 0.6667, 0.3595], ["C", 0.3333, 0.0, 0.3595], ["C", 0.1667, 0.1667, 0.3595], ["C", 0.3333, 0.5, 0.3595], ["C", 0.5, 0.8333, 0.3595], ["C", 0.5, 0.3333, 0.3595], ["C", 0.6667, 0.6667, 0.3595], ["C", 0.8333, 0.0, 0.3595], ["C", 0.6667, 0.1667, 0.3595], ["C", 0.8333, 0.5, 0.3595], ["C", 0.0, 0.8333, 0.3595], ["C", 0.0, 0.3333, 0.3595], ["H", 0.1667, 0.6667, 0.3364], ["H", 0.3333, 0.0, 0.3364], ["H", 0.1667, 0.1667, 0.3364], ["H", 0.3333, 0.5, 0.3364], ["H", 0.5, 0.8333, 0.3364], ["H", 0.5, 0.3333, 0.3364], ["H", 0.6667, 0.6667, 0.3364], ["H", 0.8333, 0.0, 0.3364], ["H", 0.6667, 0.1667, 0.3364], ["H", 0.8333, 0.5, 0.3364], ["H", 0.0, 0.8333, 0.3364], ["H", 0.0, 0.3333, 0.3364], ["Si", 0.0023, 0.5013, 0.0001], ["Si", 0.1664, 0.8317, 0.0005], ["Si", 0.0031, 0.0002, 0.9999], ["Si", 0.1642, 0.3303, 0.9994], ["Si", 0.3333, 0.6664, 0.9997], ["Si", 0.3339, 0.1649, 0.0017], ["Si", 0.4969, 0.4965, 0.998], ["Si", 0.6699, 0.8334, 0.9974], ["Si", 0.501, 0.0013, 0.0003], ["Si", 0.6678, 0.3331, 0.0009], ["Si", 0.8339, 0.6647, 0.9992], ["Si", 0.8312, 0.1668, 0.0007], ["C", 0.1679, 0.6669, 0.0139], ["C", 0.3332, 0.9979, 0.0139], ["C", 0.1684, 0.1669, 0.014], ["C", 0.3326, 0.4991, 0.0125], ["C", 0.5022, 0.8337, 0.0119], ["C", 0.5006, 0.3336, 0.0132], ["C", 0.665, 0.6647, 0.0121], ["C", 0.8338, 0.0, 0.0127], ["C", 0.6659, 0.166, 0.0144], ["C", 0.8349, 0.4993, 0.0133], ["C", 0.0003, 0.8318, 0.0132], ["C", 0.9991, 0.3329, 0.0131], ["Si", 0.1667, 0.6666, 0.0543], ["Si", 0.333, 0.9992, 0.0544], ["Si", 0.1669, 0.1668, 0.0542], ["Si", 0.3334, 0.4998, 0.0535], ["Si", 0.5008, 0.8333, 0.0534], ["Si", 0.5002, 0.334, 0.054], ["Si", 0.6658, 0.6663, 0.0532], ["Si", 0.833, 0.9996, 0.0536], ["Si", 0.6665, 0.1663, 0.0545], ["Si", 0.8337, 0.4999, 0.054], ["Si", 0.9999, 0.8328, 0.0539], ["Si", 0.9998, 0.3332, 0.0539], ["C", 0.1667, 0.5, 0.0676], ["C", 0.3333, 0.8333, 0.0676], ["C", 0.1667, 1.0, 0.0676], ["C", 0.3333, 0.3333, 0.0676], ["C", 0.5, 0.6667, 0.0676], ["C", 0.5, 0.1667, 0.0676], ["C", 0.6667, 0.5, 0.0676], ["C", 0.8333, 0.8333, 0.0676], ["C", 0.6667, 1.0, 0.0676], ["C", 0.8333, 0.3333, 0.0676], ["C", 0.0, 0.6667, 0.0676], ["C", 0.0, 0.1667, 0.0676], ["Si", 0.1667, 0.5, 0.1084], ["Si", 0.3333, 0.8333, 0.1084], ["Si", 0.1667, 1.0, 0.1084], ["Si", 0.3333, 0.3333, 0.1084], ["Si", 0.5, 0.6667, 0.1084], ["Si", 0.5, 0.1667, 0.1084], ["Si", 0.6667, 0.5, 0.1084], ["Si", 0.8333, 0.8333, 0.1084], ["Si", 0.6667, 1.0, 0.1084], ["Si", 0.8333, 0.3333, 0.1084], ["Si", 0.0, 0.6667, 0.1084], ["Si", 0.0, 0.1667, 0.1084], ["C", 0.1667, 0.6667, 0.122], ["C", 0.3333, 0.0, 0.122], ["C", 0.1667, 0.1667, 0.122], ["C", 0.3333, 0.5, 0.122], ["C", 0.5, 0.8333, 0.122], ["C", 0.5, 0.3333, 0.122], ["C", 0.6667, 0.6667, 0.122], ["C", 0.8333, 0.0, 0.122], ["C", 0.6667, 0.1667, 0.122], ["C", 0.8333, 0.5, 0.122], ["C", 0.0, 0.8333, 0.122], ["C", 0.0, 0.3333, 0.122], ["Si", 0.1667, 0.6667, 0.1626], ["Si", 0.3333, 0.0, 0.1626], ["Si", 0.1667, 0.1667, 0.1626], ["Si", 0.3333, 0.5, 0.1626], ["Si", 0.5, 0.8333, 0.1626], ["Si", 0.5, 0.3333, 0.1626], ["Si", 0.6667, 0.6667, 0.1626], ["Si", 0.8333, 0.0, 0.1626], ["Si", 0.6667, 0.1667, 0.1626], ["Si", 0.8333, 0.5, 0.1626], ["Si", 0.0, 0.8333, 0.1626], ["Si", 0.0, 0.3333, 0.1626], ["C", 1.0, 0.5, 0.176], ["C", 0.1667, 0.8333, 0.176], ["C", 0.0, 0.0, 0.176], ["C", 0.1667, 0.3333, 0.176], ["C", 0.3333, 0.6667, 0.176], ["C", 0.3333, 0.1667, 0.176], ["C", 0.5, 0.5, 0.176], ["C", 0.6667, 0.8333, 0.176], ["C", 0.5, 1.0, 0.176], ["C", 0.6667, 0.3333, 0.176], ["C", 0.8333, 0.6667, 0.176], ["C", 0.8333, 0.1667, 0.176], ["Si", 1.0, 0.5, 0.2168], ["Si", 0.1667, 0.8333, 0.2168], ["Si", 0.0, 0.0, 0.2168], ["Si", 0.1667, 0.3333, 0.2168], ["Si", 0.3333, 0.6667, 0.2168], ["Si", 0.3333, 0.1667, 0.2168], ["Si", 0.5, 0.5, 0.2168], ["Si", 0.6667, 0.8333, 0.2168], ["Si", 0.5, 1.0, 0.2168], ["Si", 0.6667, 0.3333, 0.2168], ["Si", 0.8333, 0.6667, 0.2168], ["Si", 0.8333, 0.1667, 0.2168], ["C", 0.1667, 0.6667, 0.2303], ["C", 0.3333, 0.0, 0.2303], ["C", 0.1667, 0.1667, 0.2303], ["C", 0.3333, 0.5, 0.2303], ["C", 0.5, 0.8333, 0.2303], ["C", 0.5, 0.3333, 0.2303], ["C", 0.6667, 0.6667, 0.2303], ["C", 0.8333, 0.0, 0.2303], ["C", 0.6667, 0.1667, 0.2303], ["C", 0.8333, 0.5, 0.2303], ["C", 0.0, 0.8333, 0.2303], ["C", 0.0, 0.3333, 0.2303], ["H", 0.1667, 0.6667, 0.2534], ["H", 0.3333, 0.0, 0.2534], ["H", 0.1667, 0.1667, 0.2534], ["H", 0.3333, 0.5, 0.2534], ["H", 0.5, 0.8333, 0.2534], ["H", 0.5, 0.3333, 0.2534], ["H", 0.6667, 0.6667, 0.2534], ["H", 0.8333, 0.0, 0.2534], ["H", 0.6667, 0.1667, 0.2534], ["H", 0.8333, 0.5, 0.2534], ["H", 0.0, 0.8333, 0.2534], ["H", 0.0, 0.3333, 0.2534], ["O", 0.2514, 0.2357, 0.7953], ["Ta", 0.3005, 0.3293, 0.6525], ["O", 0.8499, 0.8633, 0.9077], ["Y", 0.6789, 0.6533, 0.9369], ["O", 0.6556, 0.6193, 0.6674], ["O", 0.3314, 0.3883, 0.8909], ["O", 0.338, 0.1496, 0.7255], ["Ta", 0.859, 0.7891, 0.7552], ["O", 0.4835, 0.0022, 0.6258], ["O", 0.2114, 0.5404, 0.9109], ["O", 0.4276, 0.5322, 0.7969], ["O", 0.1714, 0.9832, 0.6718], ["O", 0.8328, 0.1433, 0.6942], ["O", 0.8667, 0.6328, 0.7389], ["Ta", 0.3372, 0.9862, 0.6554], ["O", 0.8211, 0.4349, 0.7945], ["O", 0.8465, 0.6903, 0.6242], ["O", 0.831, 0.6565, 0.9647], ["Ta", 0.5173, 0.5516, 0.7594], ["O", 0.7211, 0.4006, 0.6884], ["O", 0.1561, 0.3204, 0.9647], ["O", 0.0015, 0.4375, 0.8697], ["O", 0.6983, 0.0457, 0.9161], ["Ta", 0.227, 0.3809, 0.8129], ["O", 0.0984, 0.4025, 0.7897], ["O", 0.2926, 0.5231, 0.8447], ["Ta", 0.1637, 0.3876, 0.8812], ["O", 0.023, 0.5183, 0.9646], ["O", 0.7442, 0.5771, 0.8949], ["O", 0.6798, 0.8338, 0.9618], ["O", 0.1637, 0.8523, 0.6256], ["O", 0.0827, 0.2726, 0.8418], ["O", 0.5498, 0.4384, 0.7317], ["O", 0.021, 0.6388, 0.9113], ["O", 0.333, 0.5024, 0.744], ["O", 0.9482, 0.9773, 0.736], ["O", 0.4685, 0.8831, 0.8546], ["O", 0.5031, 0.0194, 0.9645], ["Ta", 0.814, 0.6035, 0.8203], ["O", 0.0825, 0.2523, 0.7338], ["O", 0.6679, 0.3203, 0.9656], ["O", 0.905, 0.9295, 0.679], ["O", 0.9201, 0.7403, 0.8504], ["Ta", 0.1688, 0.6441, 0.9381], ["O", 0.5272, 0.8418, 0.7996], ["O", 0.5735, 0.7017, 0.8884], ["O", 0.783, 0.3388, 0.9121], ["O", 0.5014, 0.1078, 0.6801], ["Ta", 0.1794, 0.7903, 0.7818], ["Y", 0.1792, 0.1221, 0.7564], ["O", 0.1377, 0.2189, 0.677], ["Y", 0.1581, 0.5945, 0.6596], ["Ta", 0.9777, 0.1108, 0.7022], ["O", 0.327, 0.1756, 0.6271], ["Ta", 0.3123, 0.0033, 0.9376], ["O", 0.6698, 0.5303, 0.7806], ["O", 0.7421, 0.8802, 0.8486], ["O", 0.3362, 0.1551, 0.966], ["O", 0.817, 0.1546, 0.6259], ["Y", 0.5148, 0.6927, 0.8358], ["O", 0.557, 0.821, 0.6774], ["O", 0.8033, 0.4585, 0.8471], ["Ta", 0.5132, 0.9786, 0.8194], ["O", 0.9964, 0.9862, 0.6236], ["O", 0.6543, 0.598, 0.8375], ["O", 0.8136, 0.1663, 0.9648], ["O", 0.0442, 0.6805, 0.8077], ["O", 0.1265, 0.5084, 0.7035], ["O", 0.1811, 0.8326, 0.9643], ["O", 0.6815, 0.3783, 0.6266], ["O", 0.4925, 0.1273, 0.9175], ["O", 0.447, 0.3306, 0.6762], ["Ta", 0.7542, 0.5206, 0.6575], ["O", 0.9488, 0.6691, 0.6697], ["O", 0.1739, 0.335, 0.6235], ["O", 0.211, 0.0624, 0.9166], ["O", 0.6513, 0.8247, 0.6247], ["O", 0.8655, 0.7891, 0.7941], ["Y", 0.6717, 0.0441, 0.6593], ["O", 0.6878, 0.1485, 0.8202], ["Ta", 0.7785, 0.7678, 0.8731], ["Y", 0.2872, 0.2946, 0.9345], ["O", 0.6327, 0.2539, 0.7406], ["O", 0.3387, 0.5144, 0.6682], ["O", 0.203, 0.6624, 0.7581], ["O", 0.0124, 0.0062, 0.9655], ["O", 0.3506, 0.6721, 0.6259], ["Ta", 0.6678, 0.183, 0.9389], ["O", 0.3004, 0.8198, 0.6717], ["O", 0.9299, 0.4146, 0.7459], ["O", 0.3092, 0.8337, 0.9186], ["O", 0.4766, 0.4914, 0.6247], ["O", 0.4877, 0.4838, 0.9621], ["Ta", 0.7718, 0.4356, 0.7557], ["O", 0.0579, 0.2349, 0.9061], ["O", 0.6597, 0.7407, 0.7484], ["O", 0.3404, 0.9537, 0.7996], ["Ta", 0.1319, 0.4647, 0.7405], ["Y", 0.904, 0.3357, 0.827], ["Ta", 0.5153, 0.2645, 0.7083], ["O", 0.9985, 0.506, 0.6264], ["Ta", 0.8725, 0.5008, 0.889], ["O", 0.0974, 0.8822, 0.7613], ["Y", 0.512, 0.8601, 0.9004], ["Ta", 0.5196, 0.6773, 0.6525], ["O", 0.3219, 0.6683, 0.9642], ["Y", 0.9017, 0.0535, 0.9343], ["Ta", 0.9922, 0.8601, 0.6528]]}, "definitions": "The barrier for holes is the channel's valence edge less the insulator's, and that for electrons is the insulator's conduction edge less the channel's. By our own rule, the glass's valence edge passes over one filled level for every 20 anions, which in oxides usually puts it 0.2 to 0.7 eV under the highest, and with nitrogen can put it further. Its conduction edge passes over up to as many empty levels that are spread over fewer than ten atoms.", "run_times": ["r²SCAN and HSE06 on the channel's crystal (8 atoms): 8 s on 16 vCPUs (Intel Xeon).", "melt, quench and vibrations of the glass with PET-MAD, 6 runs (96 atoms): 1,650 to 1,811 s each on 4 vCPUs (AMD EPYC).", "r²SCAN relaxation of the glass in the DFT code, 6 runs (96 atoms): 253 to 549 s each on 16 vCPUs (AMD EPYC, Intel Xeon).", "levels of the glass in the DFT code, once with HSE06 and twice with dielectric-dependent PBE0, 6 runs (96 atoms): 205 to 773 s each on 16 vCPUs (AMD EPYC, Intel Xeon).", "melt and quench of the insulator on the channel with PET-MAD, 10 runs (276 atoms): 785 to 1,964 s each on 16 vCPUs (AMD EPYC, Intel Xeon).", "r²SCAN relaxation of the stack in the DFT code, 10 runs (372 atoms): 167 to 410 s each on 16 vCPUs (AMD EPYC, Intel Xeon)."]}